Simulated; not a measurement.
{"formula": "Cs3NaHg2Cl8", "space_group": "P-3m1", "property": "electric field gradients and quadrupole couplings", "method": {"name": "r²SCAN+rVV10", "program": "dft", "known_error": "These runs use's own PAW data, which differ from the ground state's."}, "notes": ["The gradients are for atoms at rest. Vzz is the tensor's principal value of largest size. A coupling is the size of eQVzz/h, for the isotope's tabulated quadrupole moment Q (Stone, IAEA, INDC(NDS)-0833, 2021). A site's number counts its element's sites in the structure's order.", "Spin–orbit coupling is left out, which can move the gradients at and beside Hg. In our tests it moved some heavy elements' by next to nothing, and Bi's in Bi₂Se₃ by over half.", "We haven't compared a gradient at Hg with measurement, so the known error doesn't cover it.", "The remaining notes are on the crystal's structure and ground state.", "The gap of a halide in r²SCAN+rVV10 is typically 25 to 35% too narrow, by our tests."], "structure": {"cell": {"a": 7.347, "c": 9.777}, "sites": [["Cs", "1a", 0, 0, 0], ["Cs", "2d", "1/3", "2/3", 0.392], ["Na", "1b", 0, 0, 0.5], ["Hg", "2d", "1/3", "2/3", 0.8116], ["Cl", "2d", "1/3", "2/3", 0.0562], ["Cl", "6i", 0.1612, 0.8388, 0.6814]], "relaxed_in": "r²SCAN+rVV10", "starting_structure": "a calculated one from the Alexandria database"}, "values": {"sites": {"Cs1": {"Vzz_1e21_V_per_m2": -7.04, "asymmetry": 0.0, "isotope": "133Cs", "quadrupole_coupling_size_MHz": 0.584, "highest_NQR_line_MHz": 0.125}, "Cs2": {"Vzz_1e21_V_per_m2": -2.5, "asymmetry": 0.0, "isotope": "133Cs", "quadrupole_coupling_size_MHz": 0.208, "highest_NQR_line_MHz": 0.044}, "Na": {"Vzz_1e21_V_per_m2": -0.45, "asymmetry": 0.0, "isotope": "23Na", "quadrupole_coupling_size_MHz": 1.13, "highest_NQR_line_MHz": 0.563}, "Hg": {"Vzz_1e21_V_per_m2": -20.2, "asymmetry": 0.0, "Vzz_axis": "along c (towards a neighbouring Cl)", "isotope": "201Hg", "quadrupole_coupling_size_MHz": 189, "highest_NQR_line_MHz": 94.6}, "Cl1": {"Vzz_1e21_V_per_m2": 18.5, "asymmetry": 0.0, "isotope": "35Cl", "quadrupole_coupling_size_MHz": 36.5, "highest_NQR_line_MHz": 18.3}, "Cl2": {"Vzz_1e21_V_per_m2": 11.9, "asymmetry": 0.01, "isotope": "35Cl", "quadrupole_coupling_size_MHz": 23.6, "highest_NQR_line_MHz": 11.8}}}, "ground_state": {"method": "r²SCAN+rVV10", "program": "dft", "energy_above_hull_meV_per_atom": 39, "magnetic_order": "none"}, "run_times": {"this_property": ["r²SCAN+rVV10 single point with electric field gradients (14 atoms, 100 k-points): 16 s on 4 vCPUs (Intel Xeon)."]}}